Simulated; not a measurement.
{"formula": "VSi2O6", "space_group": "C2/c", "property": "lattice thermal conductivity", "of": {"temperature_K": 300}, "method": {"name": "harmonic phonons by finite displacements in r²SCAN+U", "program": "Our DFT code for the forces and phonopy 4.13 for the interpolation, with our own scripts for the force constants and sums", "known_error": "In our tests of r²SCAN, 11 of 136 crystals with a measured structure had an imaginary mode, and in 7 crystals whose lowest mode was at 20i to 73i cm⁻¹, VASP's lay within 9 cm⁻¹ of it."}, "notes": ["Wavevectors q are in the reciprocal axes of the conventional cell.", "The remaining notes are on the crystal's structure and ground state.", "r²SCAN+U can choose the wrong magnetic order, or give one to a crystal that really has none.", "A U can give moments to a compound with one d electron that really has none, as it does the metal SrVO₃, and VO₂, whose ions really pair."], "caution": "The crystal's structure or ground state is in some doubt; see the notes after the results.", "values": {"conductivity_W_per_m_K": null}, "structure": {"cell": {"a": 9.466, "b": 8.678, "c": 5.3, "beta": 110}, "sites": [["V", "4e", 0, 0.1018, 0.25], ["Si", "8f", 0.1999, 0.415, 0.2479], ["O", "8f", 0.1149, 0.0703, 0.6359], ["O", "8f", 0.1366, 0.2407, 0.2214], ["O", "8f", 0.1406, 0.4929, 0.9556]], "relaxed_in": "r²SCAN+U (U = 1 eV on V)", "starting_structure": "a calculated one from the Alexandria database"}, "ground_state": {"method": "r²SCAN+U", "program": "our DFT code", "energy_above_hull_meV_per_atom": 64, "magnetic_order": "ferromagnetic", "kind_of_order_is_decided_in_this_method": false}, "notes_on_the_results": {"notes": ["No conductivity was calculated, since the Boltzmann equation needs every phonon to be real.", "There are imaginary modes at 6 of the 6 wavevectors that were calculated. The lowest calculated mode is 297i cm⁻¹ at the zone-boundary point q = (1, 0, 0). It has 77% of its kinetic energy on O and 20% on V. O moves furthest. So the crystal, as calculated, would distort at 0 K.", "The remaining notes are on the crystal's structure and ground state.", "The magnetic order is undecided, since the lowest states are too close to rank with confidence.", "The gap depends on the order: in r²SCAN+U and on the same k-points, another state, with opposed spins and no net moment, has a gap that is 0.06 eV wider."]}, "run_times": {"this_property": ["Our DFT code, r²SCAN+U single point, 125 runs (spin-polarised): from 20 s (18 atoms, 128 k-points) to 99 s (36 atoms, 64 k-points) on 16 vCPUs, summing to 1.9 h.", "Our DFT code, PBEsol+U single point, 5 runs (18 atoms, spin-polarised): from 5 s (30 k-points, light settings) to 46 s (175 k-points) on 4 vCPUs, summing to 81 s.", "Our DFT code, PBEsol+U search for the lowest filling of the orbitals, 2 runs (18 atoms, 12 k-points, spin-polarised, light settings): 9 to 41 s each on 4 vCPUs (Intel Xeon).", "Our DFT code, PBEsol+U relaxation (18 atoms, 48 k-points, spin-polarised, 7 steps): 42 s on 4 vCPUs (Intel Xeon Platinum 8259CL).", "Our DFT code, PBEsol+U single point with band energies, 3 runs (18 atoms, 175 k-points, spin-polarised): from 30 s (bands at 17 k-points) to 45 s (bands at 107 k-points) on 4 vCPUs (Intel Xeon), summing to 1.9 min.", "Our DFT code, PBEsol+U DFPT permittivity and Born charges with their ground state (18 atoms, 120 k-points, 480-point k-mesh for the field's response in a reduced basis, 800-point k-mesh for the sum of the electric susceptibility, spin-polarised): 6.3 min on 16 vCPUs (AMD EPYC).", "phonopy, phonon spectrum and thermal properties from given force constants (18 atoms): 6 s on 4 vCPUs (AMD EPYC).", "phonopy, phonon density of states from given force constants (18 atoms): 4 s on 4 vCPUs (AMD EPYC).", "Together these used 33 vCPU-hours."]}}